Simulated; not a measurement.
{"formula": "FeIn2Se4", "space_group": "I-42m", "property": "band gap", "method": {"name": "HSE06, without phonons or spin–orbit coupling", "program": "dft", "known_error": "In our tests on 44 magnetic insulators of 3d metals, HSE06 missed the measured gap, mostly an edge of absorption, by 0.7 eV on average, and was usually too wide."}, "notes": ["Whether the gap is direct is judged in the zone of the magnetic cell, which is twice as large as the crystal's primitive cell and folds its bands.", "HSE06 can open a false gap in a magnetic chalcogenide, pnictide or intermetallic compound of V, Cr, Fe, Co or Ni that is really a metal, or make a real gap far too wide: in one of our tests three times the measured one.", "HSE06 with spin–orbit coupling isn't set up here for magnets.", "Spin–orbit coupling, which is left out, may change this gap.", "The remaining notes are on the crystal's structure and ground state.", "r²SCAN+rVV10 can choose the wrong magnetic order, or give one to a crystal that really has none."], "structure": {"cell": {"a": 5.763, "c": 11.462}, "sites": [["Fe", "2a", 0, 0, 0], ["In", "4d", 0, 0.5, 0.25], ["Se", "8i", 0.242, 0.242, 0.3909]], "relaxed_in": "r²SCAN+rVV10", "starting_structure": "a calculated one from the Alexandria database"}, "values": {"band_gap_eV": 1.79, "gap_type": "indirect", "least_direct_gap_eV": 1.84, "band_gap_with_spin_orbit_eV": null}, "ground_state": {"method": "r²SCAN+rVV10", "program": "dft", "energy_above_hull_meV_per_atom": 14, "band_gap_eV": 0.36, "magnetic_order": "antiferromagnetic"}, "run_times": {"this_property": ["HSE06 single point with band energies (14 atoms, 25 k-points, bands at 5 k-points, spin-polarised): 1.9 min on 16 vCPUs (AMD EPYC)."]}}